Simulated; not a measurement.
{"formula": "Ca2GaAl", "space_group": "Cmcm", "property": "orbital make-up of the electronic states", "method": {"name": "r²SCAN, with Löwdin's projections of the states", "program": "our DFT code", "known_error": "In our tests on 61 crystals, our DFT code and VASP agreed within 0.05 eV on a centre and 1 point on a share nine times in ten, but another choice of orbitals often changes a share by 10 to 60% of itself, and typically moves a centre by 0.1 eV, or by 0.3 for an early metal's d and 0.7 for a metal's p."}, "notes": ["Our DFT code projects the states on free atoms' orbitals, made orthogonal by Löwdin's method, and our own script averages over energy, so counts and shares are approximate.", "A shell's centre is the mean energy of the middle 80% of its filled states, over all its element's atoms, and its marks are the means around their 10% and 90% points. Its count includes its share of the bonds, so a formally empty shell has one too.", "Energies are from the Fermi level, and states are counted down to −17 eV. A shell may have gaps between its marks, so its centre is a mean and needn't be a level. Weight in a distant band can pull a mark far out, and the centre too.", "Densities of states are of both spins, and are converged to about 5%, except beside narrow peaks and in dips. Those at the Fermi level are averaged over about 0.1 eV, so beside a steep edge they take in its tail.", "The rest of the states lies in shells that aren't named, such as most elements' outer s, or in no orbital, as between the atoms. Most metals' empty p shells aren't projected on, so their neighbours' counts and shares take in part of that weight.", "The empty d shell of Ca is projected on for the shares, and not for the counts.", "The d shell of Ca is wide enough to take in part of the neighbours' states, so its weight at the Fermi level can be too high."], "structure": {"cell": {"a": 9.277, "b": 7.647, "c": 5.544}, "sites": [["Ca", "8g", 0.1806, 0.3502, 0.25], ["Ga", "4c", 0, 0.6994, 0.25], ["Al", "4a", 0, 0, 0]], "relaxed_in": "r²SCAN", "starting_structure": "a calculated one from the Alexandria database"}, "values": {"filled_shells": {"Ga 4s": {"electrons_per_atom": 1.4, "centre_eV": -6.07, "lower_mark_eV": -8.0, "upper_mark_eV": -2.8}, "Ga 4p": {"electrons_per_atom": 3.2, "centre_eV": -1.86, "lower_mark_eV": -4.5, "upper_mark_eV": -0.4}, "Al 3p": {"electrons_per_atom": 2.7, "centre_eV": -2.56, "lower_mark_eV": -6.7, "upper_mark_eV": -0.4}}, "states_at_the_fermi_level_per_eV_per_atom": 0.53, "mean_states_per_eV_per_atom_in_ranges_from_the_fermi_level": {"−1.5 to 0 eV": 0.54, "−0.3 to 0 eV": 0.5, "0 to 0.3 eV": 0.6, "0 to 1.5 eV": 0.54}, "shares_at_the_fermi_level_percent": {"Ca 3d": 45, "Ga 4p": 22, "Al 3p": 21, "Ga 4s": 1, "the rest": 11}, "states_at_the_fermi_level_per_eV_per_atom_of_its_element": {"Ca 3d": 0.47, "Ga 4s": 0.028, "Ga 4p": 0.47, "Al 3p": 0.43}}, "ground_state": {"method": "r²SCAN", "program": "our DFT code", "energy_above_hull_meV_per_atom": 19, "magnetic_order": "none"}, "notes_on_the_results": {"notes": ["Within 1.5 eV of the Fermi level the density of states, per eV and atom and averaged over about 0.1 eV, is highest (0.88) at −1.25 eV. It stays above half of that from −1.73 to −1.07 eV, which reaches beyond those 1.5 eV. Within 1.5 eV of the Fermi level it is lowest (0.19) at −0.95 eV."]}, "run_times": {"this_property": ["Our DFT code, r²SCAN single point with density of states, 2 runs (8 atoms, 252 k-points, 1,452-point k-mesh for the density of states): 12 to 15 s each on 16 vCPUs (AMD EPYC).", "Of these, the runs added for the analysis of the shells (methods run: r²SCAN) used 4.0 vCPU-minutes.", "Of these, the runs added for the analysis of the Fermi level (methods run: r²SCAN) used 3.2 vCPU-minutes.", "A calculation may also rest on runs that weren't added for it."]}}